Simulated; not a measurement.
{"formula": "CaHfS3", "space_group": "Pnma", "property": "effective masses", "method": {"name": "r²SCAN without spin–orbit coupling or phonons, as the bare bands' conductivity masses, averaged over each edge's carriers at 300 K", "program": "The DFT code and BoltzTraP2 26.3.1", "known_error": "In our tests against HSE06 with spin–orbit coupling, r²SCAN's mean masses were 8% off for the electrons of 12 semiconductors and 13% off for the holes of nine, which were mostly too light."}, "notes": ["A carrier's mass is the harmonic mean over directions.", "The distance to the next band is the least at one k-point, among the states within 0.1 eV of the edge.", "The remaining notes are on the crystal's structure and ground state.", "The gap in r²SCAN is typically 20 to 30% too narrow, by our tests."], "structure": {"cell": {"a": 6.999, "b": 9.562, "c": 6.533}, "sites": [["Ca", "4c", 0.0908, 0.25, 0.4681], ["Hf", "4a", 0, 0, 0], ["S", "4c", 0.4672, 0.25, 0.622], ["S", "8d", 0.1911, 0.5616, 0.6841]], "relaxed_in": "r²SCAN", "starting_structure": "a calculated one from the Materials Project"}, "values": {"electron_mass_mₑ": 0.57, "electron_masses_by_direction_mₑ": {"along a": 0.46, "along c": 0.64, "along b": 0.66}, "electron_density_of_states_mass_mₑ": 0.67, "effective_density_of_conduction_states_at_300_K_per_cm3": 1.4e+19, "conduction_bottom_at": "Γ", "distance_to_the_next_conduction_band_eV": 0.0, "hole_mass_mₑ": 0.52, "hole_masses_by_direction_mₑ": {"along b": 0.26, "along c": 0.86, "along a": 1.2}, "hole_density_of_states_mass_mₑ": 0.58, "effective_density_of_valence_states_at_300_K_per_cm3": 1.1e+19, "valence_top_at": "Γ", "distance_to_the_next_valence_band_eV": 0.05}, "ground_state": {"method": "r²SCAN", "program": "dft", "energy_above_hull_meV_per_atom": 30, "magnetic_order": "none"}, "run_times": {"this_property": ["r²SCAN single point with band energies, 6 runs (20 atoms, 24 k-points): from 6 s (bands at 30 k-points) to 36 s (bands at 320 k-points) on 16 vCPUs (AMD EPYC), summing to 2.4 min.", "BoltzTraP2, band interpolation and Boltzmann transport (20 atoms, 9 bands, 668 irreducible k-points): 11 s on 4 vCPUs (AMD EPYC).", "Together these used 38 vCPU-minutes."]}}